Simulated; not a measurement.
{"material": "amorphous Nb₀.₅Ti₀.₅O₁.₃₇N₀.₅₉ on GaN", "family": "amorphous insulators on GaN and silicon carbide", "design": {"channel": "GaN", "host": "Ti", "guest": "Nb", "share": 0.5, "nitrogen": 0.3}, "what": "one periodic stack of amorphous Nb₀.₅Ti₀.₅O₁.₃₇N₀.₅₉ and GaN(0001), with two interfaces", "formula": "Ga120Nb19Ti19H18N145O57", "method": "Quenched from the melt with the learned potential PET-MAD, and partly relaxed in r²SCAN with the channel's inner planes held. The barriers use this stack's line-up, HSE06 edges for the channel, and dielectric-dependent PBE0 edges for the vibrating glass. The channel is two mirrored halves, whose backs are capped with hydrogen and face each other across a gap.", "check_against_measurements": {"summary": "Barriers for holes were compared with 18 photoemission values from three groups, mostly of simple oxides on GaN. A change of insulator within one group's values was 0.63 eV off, against 1.03 eV for predicting no change, but among the metal oxides alone it was hardly better than predicting no change. Barriers for electrons failed the same check (1.6 eV off, no better than no change), and oxynitrides, the interface's own dipole and the other properties are unchecked.", "properties": {"barrier for holes": {"bar": "missed, with an error in a change of 0.63 eV, where 0.5 was allowed and predicting no change gives 1.03", "least_change_taken_as_resolved": "0.65 eV"}}, "failed": {"barrier for electrons": "an error in a change of 1.63 eV, against a bar of 0.50 and 1.60 for predicting no change"}}, "known_limit": "Against 12 measured cases on GaN and SiC, ten of this method's conduction edges were within about 0.8 eV, as often high as low. MgO's was about 3 eV too low, and that of an oxide of Al and Ti 1.5 eV too high. So a change in the barrier for electrons between insulators was no better than predicting none.", "caveats": ["By our own rule, a cell is partly crystallised if its cations' strongest Bragg peak is over half a perfect crystal's. Glassy ones have 0.15 to 0.4 of it, and some lie between.", "The hybrid's gaps of these glasses can miss those of real films by about 2 eV either way. Silica's is 9.9 eV against a measured 8.9 (Afanas'ev and Stesmans, 2000), and MgO's barriers on GaN are 2.3 eV for holes and 0.1 for electrons, against a measured 1.2 and 2.8 (Supardan and colleagues, 2019)."], "against_photoemission": "This very pair wasn't compared. In the check's TiO₂ on GaN, the insulator's conduction edge over the channel's valence edge is 0.53 eV above one group's measured value, and the barrier for holes is 0.34 eV above one group's measured value. Nitrogen moves the valence edge, and this design may miss by another amount.", "quench_ps": 14.1, "partly_crystallised": false, "strongest_bragg_peak_of_the_cations": 0.249, "barriers_ev": {"electrons": 0.095, "holes": -0.195}, "r2scan_gap_at_one_k_point_ev": 1.885, "largest_force_left_ev_angstrom": 0.266, "structure_from_learned_potential": {"lattice_angstrom": [[9.567, 5.524, 0.0], [-9.567, 5.524, 0.0], [0.0, 0.0, 46.142]], "sites_fractional": [["Ga", 0.9979, 0.4958, 0.6072], ["Ga", 0.1646, 0.8304, 0.608], ["Ga", 0.9994, 0.0011, 0.6083], ["Ga", 0.1652, 0.3338, 0.6053], ["Ga", 0.3294, 0.6681, 0.607], ["Ga", 0.3308, 0.1644, 0.6072], ["Ga", 0.4979, 0.5021, 0.6088], ["Ga", 0.6639, 0.8365, 0.6076], ["Ga", 0.4972, 0.0034, 0.607], ["Ga", 0.6651, 0.3391, 0.6088], ["Ga", 0.8338, 0.6694, 0.6085], ["Ga", 0.8346, 0.1706, 0.6101], ["N", 0.1629, 0.6645, 0.5936], ["N", 0.3296, 0.9972, 0.5936], ["N", 0.1652, 0.1653, 0.5934], ["N", 0.3332, 0.5028, 0.5941], ["N", 0.496, 0.8355, 0.5935], ["N", 0.4964, 0.3347, 0.5946], ["N", 0.6663, 0.6694, 0.5945], ["N", 0.8329, 0.0022, 0.595], ["N", 0.6668, 0.1719, 0.5952], ["N", 0.8335, 0.5026, 0.5944], ["N", 0.9996, 0.8347, 0.5943], ["N", 0.9969, 0.3297, 0.5928], ["Ga", 0.1662, 0.6664, 0.5515], ["Ga", 0.3327, 0.9993, 0.5515], ["Ga", 0.1663, 0.1658, 0.5515], ["Ga", 0.3339, 0.5006, 0.5516], ["Ga", 0.4995, 0.8336, 0.5514], ["Ga", 0.4997, 0.3337, 0.552], ["Ga", 0.6669, 0.6671, 0.5521], ["Ga", 0.8337, 0.0008, 0.5523], ["Ga", 0.6675, 0.1679, 0.5523], ["Ga", 0.8334, 0.5005, 0.552], ["Ga", 0.9999, 0.8335, 0.552], ["Ga", 0.9989, 0.3323, 0.5512], ["N", 0.0, 0.5, 0.5379], ["N", 0.1667, 0.8333, 0.5379], ["N", 0.0, 0.0, 0.5379], ["N", 0.1667, 0.3333, 0.5379], ["N", 0.3333, 0.6667, 0.5379], ["N", 0.3333, 0.1667, 0.5379], ["N", 0.5, 0.5, 0.5379], ["N", 0.6667, 0.8333, 0.5379], ["N", 0.5, 0.0, 0.5379], ["N", 0.6667, 0.3333, 0.5379], ["N", 0.8333, 0.6667, 0.5379], ["N", 0.8333, 0.1667, 0.5379], ["Ga", 0.0, 0.5, 0.4955], ["Ga", 0.1667, 0.8333, 0.4955], ["Ga", 0.0, 0.0, 0.4955], ["Ga", 0.1667, 0.3333, 0.4955], ["Ga", 0.3333, 0.6667, 0.4955], ["Ga", 0.3333, 0.1667, 0.4955], ["Ga", 0.5, 0.5, 0.4955], ["Ga", 0.6667, 0.8333, 0.4955], ["Ga", 0.5, 0.0, 0.4955], ["Ga", 0.6667, 0.3333, 0.4955], ["Ga", 0.8333, 0.6667, 0.4955], ["Ga", 0.8333, 0.1667, 0.4955], ["N", 0.1667, 0.6667, 0.4816], ["N", 0.3333, 1.0, 0.4816], ["N", 0.1667, 0.1667, 0.4816], ["N", 0.3333, 0.5, 0.4816], ["N", 0.5, 0.8333, 0.4816], ["N", 0.5, 0.3333, 0.4816], ["N", 0.6667, 0.6667, 0.4816], ["N", 0.8333, 1.0, 0.4816], ["N", 0.6667, 0.1667, 0.4816], ["N", 0.8333, 0.5, 0.4816], ["N", 0.0, 0.8333, 0.4816], ["N", 1.0, 0.3333, 0.4816], ["Ga", 0.1667, 0.6667, 0.4392], ["Ga", 0.3333, 1.0, 0.4392], ["Ga", 0.1667, 0.1667, 0.4392], ["Ga", 0.3333, 0.5, 0.4392], ["Ga", 0.5, 0.8333, 0.4392], ["Ga", 0.5, 0.3333, 0.4392], ["Ga", 0.6667, 0.6667, 0.4392], ["Ga", 0.8333, 1.0, 0.4392], ["Ga", 0.6667, 0.1667, 0.4392], ["Ga", 0.8333, 0.5, 0.4392], ["Ga", 0.0, 0.8333, 0.4392], ["Ga", 1.0, 0.3333, 0.4392], ["N", 0.0, 0.5, 0.4253], ["N", 0.1667, 0.8333, 0.4253], ["N", 0.0, 0.0, 0.4253], ["N", 0.1667, 0.3333, 0.4253], ["N", 0.3333, 0.6667, 0.4253], ["N", 0.3333, 0.1667, 0.4253], ["N", 0.5, 0.5, 0.4253], ["N", 0.6667, 0.8333, 0.4253], ["N", 0.5, 0.0, 0.4253], ["N", 0.6667, 0.3333, 0.4253], ["N", 0.8333, 0.6667, 0.4253], ["N", 0.8333, 0.1667, 0.4253], ["Ga", 0.0, 0.5, 0.3829], ["Ga", 0.1667, 0.8333, 0.3829], ["Ga", 0.0, 0.0, 0.3829], ["Ga", 0.1667, 0.3333, 0.3829], ["Ga", 0.3333, 0.6667, 0.3829], ["Ga", 0.3333, 0.1667, 0.3829], ["Ga", 0.5, 0.5, 0.3829], ["Ga", 0.6667, 0.8333, 0.3829], ["Ga", 0.5, 0.0, 0.3829], ["Ga", 0.6667, 0.3333, 0.3829], ["Ga", 0.8333, 0.6667, 0.3829], ["Ga", 0.8333, 0.1667, 0.3829], ["N", 0.1667, 0.6667, 0.3691], ["N", 0.3333, 1.0, 0.3691], ["N", 0.1667, 0.1667, 0.3691], ["N", 0.3333, 0.5, 0.3691], ["N", 0.5, 0.8333, 0.3691], ["N", 0.5, 0.3333, 0.3691], ["N", 0.6667, 0.6667, 0.3691], ["N", 0.8333, 1.0, 0.3691], ["N", 0.6667, 0.1667, 0.3691], ["N", 0.8333, 0.5, 0.3691], ["N", 0.0, 0.8333, 0.3691], ["N", 1.0, 0.3333, 0.3691], ["H", 0.3333, 1.0, 0.3469], ["H", 0.1667, 0.1667, 0.3469], ["H", 0.3333, 0.5, 0.3469], ["H", 0.5, 0.8333, 0.3469], ["H", 0.6667, 0.6667, 0.3469], ["H", 0.6667, 0.1667, 0.3469], ["H", 0.8333, 0.5, 0.3469], ["H", 0.0, 0.8333, 0.3469], ["H", 1.0, 0.3333, 0.3469], ["Ga", 0.0005, 0.5013, 0.002], ["Ga", 0.1689, 0.8404, 0.0005], ["Ga", 0.9975, 0.9969, 0.9982], ["Ga", 0.1653, 0.3353, 0.0004], ["Ga", 0.336, 0.6719, 0.9991], ["Ga", 0.3338, 0.1733, 0.9991], ["Ga", 0.5011, 0.5097, 0.001], ["Ga", 0.6657, 0.8394, 0.0006], ["Ga", 0.4973, 0.0024, 0.9985], ["Ga", 0.6656, 0.3387, 0.0011], ["Ga", 0.8367, 0.6711, 0.0029], ["Ga", 0.8346, 0.1698, 0.0003], ["N", 0.1682, 0.6713, 0.0127], ["N", 0.334, 0.0069, 0.0136], ["N", 0.163, 0.1658, 0.0126], ["N", 0.3314, 0.5037, 0.0137], ["N", 0.4986, 0.8384, 0.0143], ["N", 0.5003, 0.3399, 0.0143], ["N", 0.6698, 0.6738, 0.0142], ["N", 0.8357, 0.0039, 0.014], ["N", 0.6657, 0.1698, 0.0122], ["N", 0.8332, 0.5011, 0.0151], ["N", 0.0033, 0.8382, 0.015], ["N", 0.9989, 0.3348, 0.015], ["Ga", 0.1676, 0.6677, 0.056], ["Ga", 0.3339, 0.0014, 0.056], ["Ga", 0.1659, 0.1659, 0.0556], ["Ga", 0.3329, 0.5006, 0.0562], ["Ga", 0.4998, 0.8342, 0.0562], ["Ga", 0.4997, 0.3339, 0.0564], ["Ga", 0.6669, 0.6677, 0.0566], ["Ga", 0.8343, 0.0004, 0.0561], ["Ga", 0.6664, 0.1665, 0.0557], ["Ga", 0.8332, 0.4997, 0.057], ["Ga", 0.0011, 0.8349, 0.0568], ["Ga", 0.9998, 0.3329, 0.0568], ["N", 0.0, 0.5, 0.0702], ["N", 0.1667, 0.8333, 0.0702], ["N", 0.0, 0.0, 0.0702], ["N", 0.1667, 0.3333, 0.0702], ["N", 0.3333, 0.6667, 0.0702], ["N", 0.3333, 0.1667, 0.0702], ["N", 0.5, 0.5, 0.0702], ["N", 0.6667, 0.8333, 0.0702], ["N", 0.5, 0.0, 0.0702], ["N", 0.6667, 0.3333, 0.0702], ["N", 0.8333, 0.6667, 0.0702], ["N", 0.8333, 0.1667, 0.0702], ["Ga", 0.0, 0.5, 0.1126], ["Ga", 0.1667, 0.8333, 0.1126], ["Ga", 0.0, 0.0, 0.1126], ["Ga", 0.1667, 0.3333, 0.1126], ["Ga", 0.3333, 0.6667, 0.1126], ["Ga", 0.3333, 0.1667, 0.1126], ["Ga", 0.5, 0.5, 0.1126], ["Ga", 0.6667, 0.8333, 0.1126], ["Ga", 0.5, 0.0, 0.1126], ["Ga", 0.6667, 0.3333, 0.1126], ["Ga", 0.8333, 0.6667, 0.1126], ["Ga", 0.8333, 0.1667, 0.1126], ["N", 0.1667, 0.6667, 0.1264], ["N", 0.3333, 1.0, 0.1264], ["N", 0.1667, 0.1667, 0.1264], ["N", 0.3333, 0.5, 0.1264], ["N", 0.5, 0.8333, 0.1264], ["N", 0.5, 0.3333, 0.1264], ["N", 0.6667, 0.6667, 0.1264], ["N", 0.8333, 1.0, 0.1264], ["N", 0.6667, 0.1667, 0.1264], ["N", 0.8333, 0.5, 0.1264], ["N", 0.0, 0.8333, 0.1264], ["N", 1.0, 0.3333, 0.1264], ["Ga", 0.1667, 0.6667, 0.1689], ["Ga", 0.3333, 1.0, 0.1689], ["Ga", 0.1667, 0.1667, 0.1689], ["Ga", 0.3333, 0.5, 0.1689], ["Ga", 0.5, 0.8333, 0.1689], ["Ga", 0.5, 0.3333, 0.1689], ["Ga", 0.6667, 0.6667, 0.1689], ["Ga", 0.8333, 1.0, 0.1689], ["Ga", 0.6667, 0.1667, 0.1689], ["Ga", 0.8333, 0.5, 0.1689], ["Ga", 0.0, 0.8333, 0.1689], ["Ga", 1.0, 0.3333, 0.1689], ["N", 0.0, 0.5, 0.1827], ["N", 0.1667, 0.8333, 0.1827], ["N", 0.0, 0.0, 0.1827], ["N", 0.1667, 0.3333, 0.1827], ["N", 0.3333, 0.6667, 0.1827], ["N", 0.3333, 0.1667, 0.1827], ["N", 0.5, 0.5, 0.1827], ["N", 0.6667, 0.8333, 0.1827], ["N", 0.5, 0.0, 0.1827], ["N", 0.6667, 0.3333, 0.1827], ["N", 0.8333, 0.6667, 0.1827], ["N", 0.8333, 0.1667, 0.1827], ["Ga", 0.0, 0.5, 0.2251], ["Ga", 0.1667, 0.8333, 0.2251], ["Ga", 0.0, 0.0, 0.2251], ["Ga", 0.1667, 0.3333, 0.2251], ["Ga", 0.3333, 0.6667, 0.2251], ["Ga", 0.3333, 0.1667, 0.2251], ["Ga", 0.5, 0.5, 0.2251], ["Ga", 0.6667, 0.8333, 0.2251], ["Ga", 0.5, 0.0, 0.2251], ["Ga", 0.6667, 0.3333, 0.2251], ["Ga", 0.8333, 0.6667, 0.2251], ["Ga", 0.8333, 0.1667, 0.2251], ["N", 0.1667, 0.6667, 0.239], ["N", 0.3333, 1.0, 0.239], ["N", 0.1667, 0.1667, 0.239], ["N", 0.3333, 0.5, 0.239], ["N", 0.5, 0.8333, 0.239], ["N", 0.5, 0.3333, 0.239], ["N", 0.6667, 0.6667, 0.239], ["N", 0.8333, 1.0, 0.239], ["N", 0.6667, 0.1667, 0.239], ["N", 0.8333, 0.5, 0.239], ["N", 0.0, 0.8333, 0.239], ["N", 1.0, 0.3333, 0.239], ["H", 0.3333, 1.0, 0.2611], ["H", 0.1667, 0.1667, 0.2611], ["H", 0.3333, 0.5, 0.2611], ["H", 0.5, 0.8333, 0.2611], ["H", 0.6667, 0.6667, 0.2611], ["H", 0.6667, 0.1667, 0.2611], ["H", 0.8333, 0.5, 0.2611], ["H", 0.0, 0.8333, 0.2611], ["H", 1.0, 0.3333, 0.2611], ["Ti", 0.5057, 0.7431, 0.935], ["Nb", 0.2976, 0.6131, 0.8242], ["Nb", 0.3652, 0.8771, 0.7676], ["O", 0.3546, 0.2196, 0.9603], ["O", 0.1383, 0.3413, 0.9613], ["Nb", 0.9814, 0.3467, 0.6788], ["O", 0.3201, 0.7716, 0.859], ["O", 0.8579, 0.382, 0.9129], ["Nb", 0.6591, 0.0223, 0.6674], ["N", 0.2588, 0.4857, 0.8582], ["O", 0.5958, 0.396, 0.8022], ["O", 0.6615, 0.9637, 0.7048], ["O", 0.8164, 0.8877, 0.7466], ["O", 0.9831, 0.9282, 0.804], ["Ti", 0.4221, 0.462, 0.8808], ["O", 0.8502, 0.1672, 0.9595], ["O", 0.3267, 0.6703, 0.6482], ["N", 0.6267, 0.856, 0.6476], ["O", 0.6632, 0.3923, 0.6472], ["O", 0.2664, 0.2661, 0.8833], ["N", 0.3895, 0.5779, 0.792], ["Ti", 0.553, 0.8959, 0.8654], ["O", 0.7371, 0.228, 0.8121], ["O", 0.0363, 0.9198, 0.8992], ["O", 0.0051, 0.4624, 0.6456], ["O", 0.6493, 0.2491, 0.7557], ["O", 0.3887, 0.6615, 0.7036], ["O", 0.9147, 0.6231, 0.8099], ["O", 0.1138, 0.5226, 0.8063], ["O", 0.8203, 0.7576, 0.8533], ["O", 0.7731, 0.4681, 0.8551], ["Nb", 0.6798, 0.5383, 0.6701], ["Ti", 0.3571, 0.0365, 0.6741], ["N", 0.708, 0.4803, 0.7088], ["Ti", 0.6495, 0.8123, 0.7298], ["N", 0.7571, 0.0001, 0.8535], ["Ti", 0.2049, 0.0665, 0.882], ["Ti", 0.5879, 0.7812, 0.7962], ["O", 0.0766, 0.5865, 0.8703], ["Nb", 0.2557, 0.6487, 0.8924], ["O", 0.7558, 0.9744, 0.7963], ["Ti", 0.0066, 0.3303, 0.9386], ["N", 0.962, 0.9455, 0.9563], ["O", 0.1601, 0.3146, 0.645], ["Nb", 0.2526, 0.2736, 0.7341], ["N", 0.7493, 0.8782, 0.9052], ["Nb", 0.8282, 0.9897, 0.9397], ["N", 0.0898, 0.5368, 0.6982], ["N", 0.048, 0.2202, 0.6973], ["N", 0.6677, 0.6639, 0.7987], ["Nb", 0.0106, 0.8125, 0.9355], ["O", 0.1716, 0.8639, 0.9593], ["O", 0.0438, 0.0961, 0.8636], ["Nb", 0.9424, 0.0113, 0.778], ["Nb", 0.8397, 0.1443, 0.8231], ["Nb", 0.0516, 0.639, 0.7878], ["N", 0.2657, 0.7883, 0.8052], ["Nb", 0.1038, 0.3007, 0.8769], ["O", 0.4943, 0.1699, 0.6967], ["Ti", 0.8433, 0.4949, 0.9418], ["O", 0.9463, 0.5261, 0.7546], ["O", 0.4984, 0.0297, 0.648], ["N", 0.5116, 0.7833, 0.8315], ["O", 0.1743, 0.0129, 0.6928], ["N", 0.8998, 0.6347, 0.9124], ["Nb", 0.7093, 0.578, 0.8329], ["Ti", 0.5975, 0.2381, 0.7935], ["Ti", 0.9329, 0.536, 0.7164], ["O", 0.4185, 0.6027, 0.9045], ["O", 0.3343, 0.871, 0.6915], ["Ti", 0.3493, 0.9153, 0.9299], ["O", 0.9906, 0.1878, 0.7968], ["O", 0.3223, 0.2978, 0.6952], ["O", 0.1098, 0.076, 0.7492], ["O", 0.3629, 0.6955, 0.9591], ["N", 0.8418, 0.6842, 0.6507], ["Ti", 0.9026, 0.5133, 0.8827], ["O", 0.0169, 0.0005, 0.6494], ["N", 0.5176, 0.8484, 0.76], ["O", 0.1342, 0.4425, 0.9079], ["O", 0.5126, 0.4049, 0.9075], ["O", 0.6536, 0.7067, 0.6939], ["N", 0.4565, 0.8471, 0.9075], ["O", 0.9789, 0.4723, 0.9617], ["O", 0.5176, 0.0294, 0.8536], ["Ti", 0.2188, 0.7007, 0.677], ["N", 0.6623, 0.8622, 0.96], ["Ti", 0.5193, 0.5153, 0.7784], ["O", 0.4664, 0.0023, 0.9593], ["Nb", 0.5714, 0.3075, 0.7262], ["O", 0.4416, 0.0558, 0.7983], ["N", 0.4412, 0.3303, 0.7499], ["Ti", 0.3547, 0.612, 0.7462], ["O", 0.1864, 0.7366, 0.9168], ["O", 0.3142, 0.0338, 0.9071], ["N", 0.5412, 0.5199, 0.8512], ["O", 0.9743, 0.1851, 0.9111], ["O", 0.5094, 0.5298, 0.9608], ["Nb", 0.8649, 0.9236, 0.8719], ["Nb", 0.0183, 0.8286, 0.6701], ["O", 0.8829, 0.6667, 0.9643], ["Ti", 0.134, 0.9163, 0.7346], ["N", 0.8255, 0.1687, 0.6519], ["Nb", 0.5005, 0.6811, 0.6698], ["N", 0.2321, 0.4181, 0.7444], ["O", 0.0819, 0.8121, 0.7658], ["O", 0.666, 0.379, 0.96], ["N", 0.1538, 0.8059, 0.6496], ["N", 0.0156, 0.7453, 0.7066], ["O", 0.9655, 0.2843, 0.8513], ["N", 0.5445, 0.6325, 0.7468], ["N", 0.5114, 0.5349, 0.6503], ["O", 0.2434, 0.0055, 0.8488], ["Nb", 0.1536, 0.1837, 0.672], ["O", 0.3167, 0.1376, 0.6468], ["Ti", 0.4989, 0.3734, 0.9453], ["Ti", 0.3501, 0.9401, 0.833], ["O", 0.839, 0.3382, 0.7012], ["O", 0.3199, 0.9862, 0.741], ["O", 0.238, 0.6945, 0.7525]]}, "structure_after_r2scan": {"lattice_angstrom": [[9.567, 5.524, 0.0], [-9.567, 5.524, 0.0], [0.0, 0.0, 46.142]], "sites_fractional": [["Ga", 0.0027, 0.4976, 0.6086], ["Ga", 0.1659, 0.8288, 0.6065], ["Ga", 0.0006, 0.9977, 0.6085], ["Ga", 0.1656, 0.3313, 0.6066], ["Ga", 0.3326, 0.6652, 0.6074], ["Ga", 0.333, 0.1612, 0.6079], ["Ga", 0.5001, 0.4989, 0.6094], ["Ga", 0.6659, 0.8339, 0.6078], ["Ga", 0.4989, 0.0001, 0.6065], ["Ga", 0.6671, 0.336, 0.6086], ["Ga", 0.8346, 0.6661, 0.6083], ["Ga", 0.8349, 0.1676, 0.6102], ["N", 0.1672, 0.6632, 0.5934], ["N", 0.3322, 0.9961, 0.5932], ["N", 0.1668, 0.1639, 0.5942], ["N", 0.3341, 0.4986, 0.5945], ["N", 0.498, 0.8326, 0.5935], ["N", 0.4979, 0.3319, 0.5947], ["N", 0.6669, 0.6666, 0.5945], ["N", 0.835, 0.0003, 0.595], ["N", 0.668, 0.169, 0.5949], ["N", 0.8366, 0.5002, 0.5946], ["N", 0.9998, 0.8325, 0.5938], ["N", 0.9987, 0.3301, 0.5939], ["Ga", 0.1666, 0.6659, 0.5515], ["Ga", 0.3332, 0.9996, 0.5513], ["Ga", 0.1666, 0.1659, 0.5519], ["Ga", 0.3339, 0.4999, 0.552], ["Ga", 0.4995, 0.8332, 0.5515], ["Ga", 0.4997, 0.3334, 0.5522], ["Ga", 0.6668, 0.6667, 0.5522], ["Ga", 0.8339, 0.0005, 0.5524], ["Ga", 0.6676, 0.1677, 0.5523], ["Ga", 0.8341, 0.5002, 0.5522], ["Ga", 0.9996, 0.8333, 0.5517], ["Ga", 0.9992, 0.3327, 0.5519], ["N", 0.0, 0.5, 0.5379], ["N", 0.1667, 0.8333, 0.5379], ["N", 0.0, 0.0, 0.5379], ["N", 0.1667, 0.3333, 0.5379], ["N", 0.3333, 0.6667, 0.5379], ["N", 0.3333, 0.1667, 0.5379], ["N", 0.5, 0.5, 0.5379], ["N", 0.6667, 0.8333, 0.5379], ["N", 0.5, 0.0, 0.5379], ["N", 0.6667, 0.3333, 0.5379], ["N", 0.8333, 0.6667, 0.5379], ["N", 0.8333, 0.1667, 0.5379], ["Ga", 0.0, 0.5, 0.4955], ["Ga", 0.1667, 0.8333, 0.4955], ["Ga", 0.0, 0.0, 0.4955], ["Ga", 0.1667, 0.3333, 0.4955], ["Ga", 0.3333, 0.6667, 0.4955], ["Ga", 0.3333, 0.1667, 0.4955], ["Ga", 0.5, 0.5, 0.4955], ["Ga", 0.6667, 0.8333, 0.4955], ["Ga", 0.5, 0.0, 0.4955], ["Ga", 0.6667, 0.3333, 0.4955], ["Ga", 0.8333, 0.6667, 0.4955], ["Ga", 0.8333, 0.1667, 0.4955], ["N", 0.1667, 0.6667, 0.4816], ["N", 0.3333, 1.0, 0.4816], ["N", 0.1667, 0.1667, 0.4816], ["N", 0.3333, 0.5, 0.4816], ["N", 0.5, 0.8333, 0.4816], ["N", 0.5, 0.3333, 0.4816], ["N", 0.6667, 0.6667, 0.4816], ["N", 0.8333, 1.0, 0.4816], ["N", 0.6667, 0.1667, 0.4816], ["N", 0.8333, 0.5, 0.4816], ["N", 0.0, 0.8333, 0.4816], ["N", 1.0, 0.3333, 0.4816], ["Ga", 0.1667, 0.6667, 0.4392], ["Ga", 0.3333, 1.0, 0.4392], ["Ga", 0.1667, 0.1667, 0.4392], ["Ga", 0.3333, 0.5, 0.4392], ["Ga", 0.5, 0.8333, 0.4392], ["Ga", 0.5, 0.3333, 0.4392], ["Ga", 0.6667, 0.6667, 0.4392], ["Ga", 0.8333, 1.0, 0.4392], ["Ga", 0.6667, 0.1667, 0.4392], ["Ga", 0.8333, 0.5, 0.4392], ["Ga", 0.0, 0.8333, 0.4392], ["Ga", 1.0, 0.3333, 0.4392], ["N", 0.0, 0.5, 0.4253], ["N", 0.1667, 0.8333, 0.4253], ["N", 0.0, 0.0, 0.4253], ["N", 0.1667, 0.3333, 0.4253], ["N", 0.3333, 0.6667, 0.4253], ["N", 0.3333, 0.1667, 0.4253], ["N", 0.5, 0.5, 0.4253], ["N", 0.6667, 0.8333, 0.4253], ["N", 0.5, 0.0, 0.4253], ["N", 0.6667, 0.3333, 0.4253], ["N", 0.8333, 0.6667, 0.4253], ["N", 0.8333, 0.1667, 0.4253], ["Ga", 0.0, 0.5, 0.3829], ["Ga", 0.1667, 0.8333, 0.3829], ["Ga", 0.0, 0.0, 0.3829], ["Ga", 0.1667, 0.3333, 0.3829], ["Ga", 0.3333, 0.6667, 0.3829], ["Ga", 0.3333, 0.1667, 0.3829], ["Ga", 0.5, 0.5, 0.3829], ["Ga", 0.6667, 0.8333, 0.3829], ["Ga", 0.5, 0.0, 0.3829], ["Ga", 0.6667, 0.3333, 0.3829], ["Ga", 0.8333, 0.6667, 0.3829], ["Ga", 0.8333, 0.1667, 0.3829], ["N", 0.1667, 0.6667, 0.3691], ["N", 0.3333, 1.0, 0.3691], ["N", 0.1667, 0.1667, 0.3691], ["N", 0.3333, 0.5, 0.3691], ["N", 0.5, 0.8333, 0.3691], ["N", 0.5, 0.3333, 0.3691], ["N", 0.6667, 0.6667, 0.3691], ["N", 0.8333, 1.0, 0.3691], ["N", 0.6667, 0.1667, 0.3691], ["N", 0.8333, 0.5, 0.3691], ["N", 0.0, 0.8333, 0.3691], ["N", 1.0, 0.3333, 0.3691], ["H", 0.3333, 1.0, 0.3469], ["H", 0.1667, 0.1667, 0.3469], ["H", 0.3333, 0.5, 0.3469], ["H", 0.5, 0.8333, 0.3469], ["H", 0.6667, 0.6667, 0.3469], ["H", 0.6667, 0.1667, 0.3469], ["H", 0.8333, 0.5, 0.3469], ["H", 0.0, 0.8333, 0.3469], ["H", 1.0, 0.3333, 0.3469], ["Ga", 0.0016, 0.499, 0.0018], ["Ga", 0.165, 0.837, 0.9982], ["Ga", 0.9994, 0.9976, 0.0003], ["Ga", 0.165, 0.3336, 0.0006], ["Ga", 0.3369, 0.6698, 0.9997], ["Ga", 0.3331, 0.1702, 0.999], ["Ga", 0.5013, 0.5077, 0.0007], ["Ga", 0.6672, 0.8377, 0.9997], ["Ga", 0.4956, 0.9978, 0.9984], ["Ga", 0.6667, 0.3356, 0.0013], ["Ga", 0.8347, 0.6677, 0.0016], ["Ga", 0.8349, 0.167, 0.9998], ["N", 0.169, 0.6707, 0.0123], ["N", 0.3313, 0.0026, 0.0129], ["N", 0.1658, 0.1666, 0.0134], ["N", 0.3322, 0.5013, 0.0139], ["N", 0.5003, 0.8362, 0.0143], ["N", 0.5009, 0.3383, 0.0139], ["N", 0.6692, 0.6711, 0.0141], ["N", 0.8345, 0.0019, 0.0144], ["N", 0.665, 0.166, 0.0122], ["N", 0.8343, 0.4997, 0.0148], ["N", 0.0011, 0.8331, 0.0148], ["N", 0.9985, 0.3324, 0.0152], ["Ga", 0.1676, 0.6681, 0.0556], ["Ga", 0.3328, 0.0003, 0.0555], ["Ga", 0.1666, 0.1664, 0.0559], ["Ga", 0.333, 0.5002, 0.0562], ["Ga", 0.5003, 0.8341, 0.0561], ["Ga", 0.4997, 0.3339, 0.0562], ["Ga", 0.6671, 0.6677, 0.0563], ["Ga", 0.8335, 0.0001, 0.0562], ["Ga", 0.6662, 0.1659, 0.0556], ["Ga", 0.8334, 0.5, 0.0568], ["Ga", 0.0007, 0.8336, 0.0565], ["Ga", 0.9995, 0.3326, 0.0567], ["N", 0.0, 0.5, 0.0702], ["N", 0.1667, 0.8333, 0.0702], ["N", 0.0, 0.0, 0.0702], ["N", 0.1667, 0.3333, 0.0702], ["N", 0.3333, 0.6667, 0.0702], ["N", 0.3333, 0.1667, 0.0702], ["N", 0.5, 0.5, 0.0702], ["N", 0.6667, 0.8333, 0.0702], ["N", 0.5, 0.0, 0.0702], ["N", 0.6667, 0.3333, 0.0702], ["N", 0.8333, 0.6667, 0.0702], ["N", 0.8333, 0.1667, 0.0702], ["Ga", 0.0, 0.5, 0.1126], ["Ga", 0.1667, 0.8333, 0.1126], ["Ga", 0.0, 0.0, 0.1126], ["Ga", 0.1667, 0.3333, 0.1126], ["Ga", 0.3333, 0.6667, 0.1126], ["Ga", 0.3333, 0.1667, 0.1126], ["Ga", 0.5, 0.5, 0.1126], ["Ga", 0.6667, 0.8333, 0.1126], ["Ga", 0.5, 0.0, 0.1126], ["Ga", 0.6667, 0.3333, 0.1126], ["Ga", 0.8333, 0.6667, 0.1126], ["Ga", 0.8333, 0.1667, 0.1126], ["N", 0.1667, 0.6667, 0.1264], ["N", 0.3333, 1.0, 0.1264], ["N", 0.1667, 0.1667, 0.1264], ["N", 0.3333, 0.5, 0.1264], ["N", 0.5, 0.8333, 0.1264], ["N", 0.5, 0.3333, 0.1264], ["N", 0.6667, 0.6667, 0.1264], ["N", 0.8333, 1.0, 0.1264], ["N", 0.6667, 0.1667, 0.1264], ["N", 0.8333, 0.5, 0.1264], ["N", 0.0, 0.8333, 0.1264], ["N", 1.0, 0.3333, 0.1264], ["Ga", 0.1667, 0.6667, 0.1689], ["Ga", 0.3333, 1.0, 0.1689], ["Ga", 0.1667, 0.1667, 0.1689], ["Ga", 0.3333, 0.5, 0.1689], ["Ga", 0.5, 0.8333, 0.1689], ["Ga", 0.5, 0.3333, 0.1689], ["Ga", 0.6667, 0.6667, 0.1689], ["Ga", 0.8333, 1.0, 0.1689], ["Ga", 0.6667, 0.1667, 0.1689], ["Ga", 0.8333, 0.5, 0.1689], ["Ga", 0.0, 0.8333, 0.1689], ["Ga", 1.0, 0.3333, 0.1689], ["N", 0.0, 0.5, 0.1827], ["N", 0.1667, 0.8333, 0.1827], ["N", 0.0, 0.0, 0.1827], ["N", 0.1667, 0.3333, 0.1827], ["N", 0.3333, 0.6667, 0.1827], ["N", 0.3333, 0.1667, 0.1827], ["N", 0.5, 0.5, 0.1827], ["N", 0.6667, 0.8333, 0.1827], ["N", 0.5, 0.0, 0.1827], ["N", 0.6667, 0.3333, 0.1827], ["N", 0.8333, 0.6667, 0.1827], ["N", 0.8333, 0.1667, 0.1827], ["Ga", 0.0, 0.5, 0.2251], ["Ga", 0.1667, 0.8333, 0.2251], ["Ga", 0.0, 0.0, 0.2251], ["Ga", 0.1667, 0.3333, 0.2251], ["Ga", 0.3333, 0.6667, 0.2251], ["Ga", 0.3333, 0.1667, 0.2251], ["Ga", 0.5, 0.5, 0.2251], ["Ga", 0.6667, 0.8333, 0.2251], ["Ga", 0.5, 0.0, 0.2251], ["Ga", 0.6667, 0.3333, 0.2251], ["Ga", 0.8333, 0.6667, 0.2251], ["Ga", 0.8333, 0.1667, 0.2251], ["N", 0.1667, 0.6667, 0.239], ["N", 0.3333, 1.0, 0.239], ["N", 0.1667, 0.1667, 0.239], ["N", 0.3333, 0.5, 0.239], ["N", 0.5, 0.8333, 0.239], ["N", 0.5, 0.3333, 0.239], ["N", 0.6667, 0.6667, 0.239], ["N", 0.8333, 1.0, 0.239], ["N", 0.6667, 0.1667, 0.239], ["N", 0.8333, 0.5, 0.239], ["N", 0.0, 0.8333, 0.239], ["N", 1.0, 0.3333, 0.239], ["H", 0.3333, 1.0, 0.2611], ["H", 0.1667, 0.1667, 0.2611], ["H", 0.3333, 0.5, 0.2611], ["H", 0.5, 0.8333, 0.2611], ["H", 0.6667, 0.6667, 0.2611], ["H", 0.6667, 0.1667, 0.2611], ["H", 0.8333, 0.5, 0.2611], ["H", 0.0, 0.8333, 0.2611], ["H", 1.0, 0.3333, 0.2611], ["Ti", 0.5136, 0.7067, 0.9384], ["Nb", 0.3123, 0.5837, 0.8224], ["Nb", 0.3758, 0.8475, 0.7671], ["O", 0.3559, 0.2106, 0.96], ["O", 0.1391, 0.3354, 0.9617], ["Nb", 0.9975, 0.3304, 0.6792], ["O", 0.3365, 0.7472, 0.8594], ["O", 0.8672, 0.3675, 0.9142], ["Nb", 0.6643, 0.0142, 0.6676], ["N", 0.2661, 0.4489, 0.8569], ["O", 0.6095, 0.3631, 0.8021], ["O", 0.6618, 0.9466, 0.7043], ["O", 0.8202, 0.8683, 0.7468], ["O", 0.9913, 0.8911, 0.8021], ["Ti", 0.4333, 0.4387, 0.8803], ["O", 0.8524, 0.1598, 0.9595], ["O", 0.3344, 0.6578, 0.6485], ["N", 0.6352, 0.849, 0.6481], ["O", 0.6678, 0.3822, 0.6472], ["O", 0.2807, 0.2427, 0.8847], ["N", 0.3992, 0.5396, 0.792], ["Ti", 0.5613, 0.8646, 0.8643], ["O", 0.7469, 0.1901, 0.8118], ["O", 0.0838, 0.9037, 0.8979], ["O", 0.0365, 0.4946, 0.6476], ["O", 0.6664, 0.2228, 0.7546], ["O", 0.4145, 0.6449, 0.7064], ["O", 0.9265, 0.5916, 0.8094], ["O", 0.1242, 0.4933, 0.8056], ["O", 0.8454, 0.728, 0.8526], ["O", 0.7842, 0.4368, 0.8553], ["Nb", 0.6863, 0.5279, 0.6705], ["Ti", 0.3544, 0.0092, 0.6734], ["N", 0.7199, 0.4612, 0.708], ["Ti", 0.653, 0.7906, 0.7294], ["N", 0.7687, 0.959, 0.8574], ["Ti", 0.241, 0.0509, 0.8814], ["Ti", 0.6032, 0.7505, 0.7947], ["O", 0.0894, 0.5631, 0.8714], ["Nb", 0.268, 0.6229, 0.8921], ["O", 0.767, 0.9383, 0.7986], ["Ti", 0.0063, 0.3154, 0.9378], ["N", 0.9742, 0.9592, 0.96], ["O", 0.1503, 0.3055, 0.6466], ["Nb", 0.2665, 0.2421, 0.7334], ["N", 0.8315, 0.8482, 0.9103], ["Nb", 0.8456, 0.9833, 0.9393], ["N", 0.1053, 0.515, 0.699], ["N", 0.0536, 0.2011, 0.6979], ["N", 0.6795, 0.628, 0.7981], ["Nb", 0.9873, 0.8022, 0.9333], ["O", 0.1405, 0.8392, 0.9579], ["O", 0.06, 0.0734, 0.8627], ["Nb", 0.9536, 0.9833, 0.7779], ["Nb", 0.8462, 0.1065, 0.8252], ["Nb", 0.0634, 0.6082, 0.7872], ["N", 0.2751, 0.7583, 0.805], ["Nb", 0.1159, 0.2761, 0.8764], ["O", 0.4999, 0.1411, 0.6962], ["Ti", 0.8477, 0.4861, 0.942], ["O", 0.9544, 0.5013, 0.7535], ["O", 0.5011, 0.0147, 0.6473], ["N", 0.5195, 0.7493, 0.8297], ["O", 0.1773, 0.9956, 0.6933], ["N", 0.9129, 0.6203, 0.9118], ["Nb", 0.7257, 0.5491, 0.8328], ["Ti", 0.6124, 0.2075, 0.7923], ["Ti", 0.9399, 0.5145, 0.7157], ["O", 0.4259, 0.5788, 0.9035], ["O", 0.3227, 0.8406, 0.6879], ["Ti", 0.3831, 0.8974, 0.926], ["O", 0.9987, 0.1517, 0.7998], ["O", 0.3291, 0.2807, 0.694], ["O", 0.1232, 0.0473, 0.7496], ["O", 0.3716, 0.6781, 0.9602], ["N", 0.8442, 0.6751, 0.65], ["Ti", 0.9139, 0.4937, 0.8833], ["O", 0.0193, 0.9903, 0.6496], ["N", 0.5311, 0.8256, 0.7603], ["O", 0.1427, 0.4173, 0.907], ["O", 0.5274, 0.39, 0.9084], ["O", 0.6674, 0.695, 0.6934], ["N", 0.4957, 0.8326, 0.9073], ["O", 0.9836, 0.4694, 0.962], ["O", 0.5361, 0.0011, 0.8512], ["Ti", 0.1913, 0.6653, 0.6721], ["N", 0.6694, 0.8465, 0.9587], ["Ti", 0.533, 0.4835, 0.7774], ["O", 0.4624, 0.9769, 0.9595], ["Nb", 0.5904, 0.2812, 0.7247], ["O", 0.4535, 0.0256, 0.7968], ["N", 0.4566, 0.2995, 0.748], ["Ti", 0.3604, 0.5767, 0.7459], ["O", 0.2214, 0.7201, 0.9179], ["O", 0.3608, 0.0261, 0.9036], ["N", 0.5594, 0.497, 0.8518], ["O", 0.9769, 0.1638, 0.9124], ["O", 0.513, 0.5253, 0.9599], ["Nb", 0.895, 0.8961, 0.8713], ["Nb", 0.0189, 0.8156, 0.6694], ["O", 0.856, 0.6517, 0.9622], ["Ti", 0.1484, 0.8902, 0.7337], ["N", 0.8306, 0.167, 0.6518], ["Nb", 0.5078, 0.6718, 0.6703], ["N", 0.2439, 0.3826, 0.7457], ["O", 0.0971, 0.783, 0.7643], ["O", 0.6671, 0.3645, 0.9604], ["N", 0.1546, 0.8046, 0.6475], ["N", 0.0235, 0.7197, 0.7041], ["O", 0.9674, 0.2509, 0.8528], ["N", 0.5595, 0.6117, 0.7481], ["N", 0.5148, 0.5233, 0.651], ["O", 0.2665, 0.9895, 0.8466], ["Nb", 0.1612, 0.171, 0.6713], ["O", 0.3164, 0.1257, 0.6471], ["Ti", 0.5041, 0.3628, 0.9458], ["Ti", 0.3643, 0.9134, 0.8318], ["O", 0.8504, 0.3178, 0.701], ["O", 0.3331, 0.9554, 0.7397], ["O", 0.2501, 0.6605, 0.753]]}, "definitions": "The barrier for holes is the channel's valence edge less the insulator's, and that for electrons is the insulator's conduction edge less the channel's. By our own rule, the glass's valence edge passes over one filled level for every 20 anions, which in oxides usually puts it 0.2 to 0.7 eV under the highest, and with nitrogen can put it further. Its conduction edge passes over up to as many empty levels that are spread over fewer than ten atoms.", "run_times": ["r²SCAN and HSE06 on the channel's crystal (4 atoms): 11 s on 16 vCPUs (Intel Xeon).", "melt, quench and vibrations of the glass with PET-MAD, 6 runs (106 atoms): 2,206 to 2,935 s each on 4 vCPUs (AMD EPYC).", "r²SCAN relaxation of the glass in the DFT code, with no result: 943 s on 16 vCPUs (Intel Xeon).", "r²SCAN relaxation of the glass in the DFT code, 5 runs (106 atoms): 494 to 1,170 s each on 16 vCPUs (Intel Xeon).", "levels of the glass in the DFT code, once with HSE06 and twice with dielectric-dependent PBE0, 5 runs (106 atoms): 465 to 590 s each on 16 vCPUs (Intel Xeon).", "melt and quench of the insulator on the channel with PET-MAD, 10 runs (288 atoms): 866 to 2,618 s each on 16 vCPUs (AMD EPYC, Intel Xeon).", "r²SCAN relaxation of the stack in the DFT code, 10 runs (378 atoms): 513 to 1,168 s each on 16 vCPUs (Intel Xeon)."]}